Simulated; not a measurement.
{"formula": "NaPbMoF6", "space_group": "P-31c", "property": "refractive index and optical absorption", "method": {"name": "r²SCAN+U by independent particles, moved to HSE06's gap, without excitons, local fields, phonons or spin–orbit coupling", "program": "dft", "known_error": "We have no test on magnets, and in our tests on 54 other crystals with direct gaps over 1.2 eV, it missed the refractive index measured below the gap by 3% on average."}, "notes": ["In a magnet one shift for all transitions is crude, and those within an ion's own shell, which colour many such crystals, are missing. With Pb, spin–orbit coupling could lower the edge by anything from almost nothing to about 1.2 eV, and no value from this spectrum is corrected for that. If p, d or f levels of Pb form a band edge, spin–orbit coupling mixes them, which can brighten a weak or forbidden transition, though not one that parity forbids, and can shrink the spread between polarisations.", "Spin–orbit coupling, which is left out, may change the gap and this spectrum.", "The onsets share the error of HSE06's gap. In our one test on a magnet of a 4d or 5d metal HSE06's gap was about 2 eV wider than the measured one, and in 44 magnetic insulators of 3d metals it missed by 0.7 eV on average.", "The remaining notes are on the crystal's structure and ground state.", "The gap in r²SCAN+U may be too narrow, but a U on Mo or W can also open a gap in a crystal that is really a metal.", "r²SCAN+U can choose the wrong magnetic order, or give one to a crystal that really has none."], "caution": "The crystal's structure or ground state is in some doubt; see the notes after the results.", "values": {"refractive_index_at_long_wavelengths": 1.63, "electronic_permittivity": 2.66, "refractive_index_at_589_nm": 1.66, "refractive_index_at_589_nm_by_polarisation": {"across c": 1.66, "along c": 1.65}, "birefringence_at_long_wavelengths": 0.006, "birefringence_at_589_nm": 0.006, "abbe_number": 33, "onset_of_direct_absorption_at_1_per_μm_eV": 4.06, "onset_above_band_gap_eV": 0.22, "onset_of_direct_absorption_at_10_per_μm_eV": 6.08, "direct_absorption_at_589_nm_per_μm": 0, "efficiency_of_an_ideal_solar_cell_0.5_μm_thick_by_direct_absorption_percent": 0.0}, "structure": {"cell": {"a": 5.721, "c": 10.18}, "sites": [["Na", "2c", "1/3", "2/3", 0.25], ["Pb", "2b", 0, 0, 0], ["Mo", "2d", "2/3", "1/3", 0.25], ["F", "12i", 0.027, 0.367, 0.639]], "relaxed_in": "r²SCAN+U (U = 2.7 eV on Mo)", "starting_structure": "a calculated one from the Alexandria database"}, "ground_state": {"method": "r²SCAN+U", "program": "dft", "energy_above_hull_meV_per_atom": 7, "magnetic_order": "ferromagnetic", "kind_of_order_is_decided_in_this_method": false}, "notes_on_the_results": {"notes": ["Every transition is moved down by 0.02 eV, which makes the least direct gap 3.92 eV, as in HSE06. The band gap in HSE06 is 3.84 eV, and without phonons nothing is absorbed between the two.", "The transition across r²SCAN+U's least direct gap, at M, is weak: its Kane energy 2|p|²/m is 0.06 eV, as a mean over polarisations (0.09 across c and 0.00 along c). The first transition at that point whose mean Kane energy is 1 eV or more lies 2.13 eV higher.", "Some polarisation reaches 1 per μm at 4.03 eV, and at 4.27 eV all of them do, a spread of 0.24 eV. By axis, it is first reached at 4.03 eV across c and 4.27 eV along c.", "Up to 11 eV, the mean ε₂, smoothed by 0.1 eV, has peaks of 0.38 at 4.7 eV, 2.9 at 6.9 eV and 3.9 at 8.8 eV.", "The remaining notes are on the crystal's structure and ground state.", "The magnetic order is undecided, since the lowest states are too close to rank with confidence.", "The gap depends on the order: in r²SCAN+U and on the same k-points, another state, with opposed spins and no net moment, has a gap that is 0.22 eV wider."]}, "run_times": {"this_property": ["HSE06 single point with band energies (18 atoms, 32 k-points, bands at 1 k-point, spin-polarised): 24 s on 16 vCPUs (AMD EPYC).", "PBEsol+U single point (18 atoms, 12 k-points, spin-polarised): 14 s on 4 vCPUs (Intel Xeon).", "HSE06 single point (18 atoms, 32 k-points, spin-polarised): 26 s on 16 vCPUs (Intel Xeon).", "r²SCAN+U single point with independent-particle optics (18 atoms, 196 k-points, 152 bands, k·p interpolation between the k-points, spin-polarised): 1.8 min on 16 vCPUs (Intel Xeon).", "r²SCAN+U single point with independent-particle optics (18 atoms, 196 k-points, 1 k-point for the optics, 44 empty bands, spin-polarised): 50 s on 16 vCPUs (Intel Xeon).", "Together these used 57 vCPU-minutes."]}}